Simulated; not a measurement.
{"formula": "KAg2NbBr8", "space_group": "P-1", "property": "refractive index and optical absorption", "method": {"name": "r²SCAN+rVV10 by independent particles, moved to HSE06's gap, without excitons, local fields, phonons or spin–orbit coupling", "program": "dft", "known_error": "In our tests on 54 crystals with direct gaps over 1.2 eV, it missed the refractive index measured below the gap by 3% on average, while Abbe numbers were about a quarter too high, and absorption near the edge was often only half the measured."}, "notes": ["The onsets share the error of HSE06's gap. In our tests on nine compounds of Cu with an early transition metal, HSE06 was usually too wide, by 0.3 eV on average, and in two such oxides of Ag it was within 0.25.", "Coordinates of k are in the reciprocal axes of the conventional cell.", "The remaining notes are on the crystal's structure and ground state.", "r²SCAN+rVV10 puts Cu's and Ag's filled d levels too high, so such a compound's gap is typically 1 to 2 eV too narrow, and can close."], "caution": "Some of these results are doubtful; see the notes after them.", "structure": {"cell": {"a": 6.551, "b": 6.899, "c": 8.979, "alpha": 67.17, "beta": 80.88, "gamma": 77.86}, "sites": [["K", "1a", 0, 0, 0], ["Ag", "2i", 0.47, 0.4954, 0.8156], ["Nb", "1g", 0, 0.5, 0.5], ["Br", "2i", 0.0488, 0.5052, 0.7778], ["Br", "2i", 0.1303, 0.8498, 0.3667], ["Br", "2i", 0.3678, 0.2986, 0.4871], ["Br", "2i", 0.4736, 0.8233, 0.9068]], "relaxed_in": "r²SCAN+rVV10", "starting_structure": "a calculated one from the Alexandria database"}, "values": {"refractive_index_at_long_wavelengths": 2.49, "electronic_permittivity": 6.21, "refractive_index_at_589_nm": 2.48, "refractive_index_at_589_nm_by_polarisation": {"at 13° from c": 2.19, "at 50° from a": 2.31, "at 41° from a": 2.89}, "birefringence_at_long_wavelengths": 0.34, "birefringence_at_589_nm": 0.701, "abbe_number": null, "onset_of_direct_absorption_at_1_per_μm_eV": 0.95, "onset_above_band_gap_eV": 0.01, "onset_of_direct_absorption_at_10_per_μm_eV": 1.32, "direct_absorption_at_589_nm_per_μm": 19, "efficiency_of_an_ideal_solar_cell_0.5_μm_thick_by_direct_absorption_percent": 30.1}, "ground_state": {"method": "r²SCAN+rVV10", "program": "dft", "energy_above_hull_meV_per_atom": 61, "magnetic_order": "none"}, "notes_on_the_results": {"notes": ["Every transition is moved up by 0.54 eV, which makes the least direct gap 0.94 eV, as in HSE06. That is also its band gap.", "The transition across r²SCAN+rVV10's least direct gap, at the zone-boundary point k = (0.5, 0, 0.5), is weak: its Kane energy 2|p|²/m is 0.26 eV, as a mean over polarisations. No transition at that point up to 3.0 eV higher has a mean Kane energy of 1 eV.", "Some polarisation reaches 1 per μm at 0.94 eV, and at 1.17 eV all of them do, a spread of 0.24 eV. The first polarisation lies at 42° from b and the last at 45° from c, 79° apart.", "Up to 8 eV, the mean ε₂, smoothed by 0.1 eV, has 5 peaks, of which the lowest in energy and the most prominent are 3.8 at 1.4 eV, 4.1 at 2.2 eV, 3.1 at 3.3 eV and 2.8 at 5.5 eV.", "Light of 589 nm lies above the direct gap, so the index there is the real part of a complex one, which we haven't tested and which can change fast with the wavelength. The mean index doesn't rise from 656 nm to 486, where it is 2.42 and 2.07, so it has no Abbe number.", "Sunlight (AM1.5G) offers 51.6 mA/cm² above the band gap of 0.94 eV, of which a film 500 nm thick on a mirror, with no reflection at its front, absorbs 50.4. With only the radiative loss of a perfect absorber with that gap, a film's efficiency would be 30.1%. That is as uncertain as the absorption near the edge.", "The shift exceeds the gap that it corrects, so the strength of the absorption near the edge is uncertain."]}, "run_times": {"this_property": ["HSE06 single point with band energies (12 atoms, 48 k-points, bands at 5 k-points): 61 s on 32 vCPUs (Intel Xeon).", "HSE06 single point (12 atoms, 48 k-points): 31 s on 32 vCPUs (Intel Xeon).", "r²SCAN+rVV10 single point with independent-particle optics (12 atoms, 100 k-points, 50-point k-mesh for the optics, 127 bands, k·p interpolation between the k-points): 31 s on 16 vCPUs (Intel Xeon).", "r²SCAN+rVV10 single point with independent-particle optics (12 atoms, 100 k-points, 1 k-point for the optics, 22 empty bands): 22 s on 16 vCPUs (Intel Xeon).", "Together these used 63 vCPU-minutes."]}}